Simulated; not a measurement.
{"formula": "VAlB", "space_group": "Cmcm", "property": "optical response and colour of a metal", "method": {"name": "r²SCAN", "program": "dft", "known_error": "In our tests on 21 metals, its reflectance near 633 nm missed the measured one by 4 percentage points in the median, but by 19 to 28 in copper, TiN and AuAl₂, and in an earlier test by 38 in VN."}, "notes": ["The spectrum is that of independent particles, without local fields or spin–orbit coupling. The free electrons' damping isn't calculated, but taken as 0.1 eV. The transitions between bands are smeared by 0.1 eV, and their lifetimes, which would smooth peaks and dips, are left out.", "A reflectance is a flat surface's at normal incidence, and the colour is that of its mirror reflection in daylight. They and ε are means over polarisations. The film is free-standing and has that mean ε, and the sunlight is AM1.5G. The sphere is far smaller than the wavelength, and a value for a range is a mean over photon energy.", "These are the figures of the magnetic order that is given, and can change much with that order. The plasma energy and colour can be far off if the moments are false.", "The lowest plasmon is taken as the first energy at which ε₁ rises through zero with an ε₂ under 2, or under 5 if that zero is sharp. The strongest peak of energy loss can lie far higher. Over 8 eV ε₁ often grazes zero, so the plasmon can be many eV wide, and another zero could have counted. Its energy hasn't been tested against measurement."], "caution": "The crystal's structure or ground state is in some doubt; see the notes after the results.", "values": {"unscreened_plasma_energy_of_free_electrons_eV": 3.98, "least_unscreened_plasma_energy_over_polarisations_eV": 1.88, "polarisation_of_plasmon_and_onset": "along a", "lowest_plasmon_eV": 20.99, "interband_onset_eV": null, "reflectance_percent": {"450 nm": 49, "550 nm": 51, "633 nm": 51, "650 nm": 51}, "permittivity_at_633_nm": {"ε1": 17, "ε2": 23}, "interband_ε2": {"0.5 eV": 14, "0.75 eV": 13, "1 eV": 11, "1.25 eV": 11, "1.5 eV": 14, "2 eV": 24, "3 eV": 21, "5 eV": 12}, "colour_CIELAB": {"L*": 77, "a*": 0, "b*": 2, "C*": 2}, "sunlight_absorbed_by_an_opaque_piece_percent": 49, "daylight_through_a_10_nm_film_percent": 19, "width_of_hyperbolic_range_eV": 0.4, "absorption_of_a_small_sphere_in_water_um2_per_um3": {"400 to 700 nm": 8.4, "700 to 1350 nm": 4.4}, "mean_interband_ε2_from_800_to_2500_nm": 12}, "structure": {"cell": {"a": 3.075, "b": 14.08, "c": 3.002}, "sites": [["V", "4c", 0, 0.0834, 0.25], ["Al", "4c", 0, 0.3063, 0.25], ["B", "4c", 0, 0.4677, 0.25]], "relaxed_in": "r²SCAN", "starting_structure": "a calculated one from the Alexandria database"}, "ground_state": {"method": "r²SCAN", "program": "dft", "energy_above_hull_meV_per_atom": 45, "magnetic_order": "ferromagnetic", "kind_of_order_is_decided_in_this_method": false}, "notes_on_the_results": {"notes": ["The free electrons' plasma energy is 3.98 eV (5.3 along a, 1.9 along b and 4.0 along c). The plasmon is given for light polarised along a, where the crystal conducts best. That polarisation's ε₁ first rises through zero at 1.16 eV, but with an ε₂ of 12 that is too damped to count as a plasmon. The lowest zero that is sharp, or has little loss, is the plasmon at 20.99 eV.", "Up to 8 eV, the mean ε₂ of the transitions between bands has local peaks of 24 at 2.1 eV and 26 at 3.4 eV. For light polarised along a, the ε₂ of the transitions between bands is already over 1 at 0.3 eV, the lowest energy that is looked at, so no onset is given. A clear window, in which it stays under 1 just above the plasmon, is looked for only where the plasmon lies under 5 eV.", "At 633 nm, depending on the polarisation, it reflects 46% along a, 53% along b and 53% along c, a contrast of 7 points.", "Between 0.5 and 5 eV, a small sphere of it in water absorbs with its most prominent peak at 1.08 eV, where its cross-section for each volume is 5.6 μm² per μm³ and ε is −3.9 + 12i for the polarisation that absorbs most. By 5 eV that cross-section has risen further, to 42. The sphere's plasmon needs ε₁ near −3.5 and a small ε₂.", "From 0.48 eV to 0.88 eV the crystal is hyperbolic: ε₁ is negative for one polarisation and positive for another, and in both larger in size than ε₂. The loss matters least at 0.62 eV, where ε is −49 + 24i along a, 22 + 11i along b and −22 + 22i along c. Its lower end is set by the positive ε₁, and just beyond it ε is 13 + 14i along b. Its upper end is set by the negative ε₁, and just beyond it ε is −16 + 16i along a.", "The remaining notes are on the crystal's structure and ground state.", "The magnetic order is undecided, since the lowest states are too close to rank with confidence. DFT often gives a metal weak moments that the real one lacks, so this one's may not be real."]}, "run_times": {"this_property": ["r²SCAN single point with independent-particle optics (6 atoms, 1,280 k-points, 53 bands, k·p interpolation between the k-points, spin-polarised): 98 s on 4 vCPUs (AMD EPYC)."]}}